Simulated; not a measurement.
{"title": "A matched pair for the selective deposition of P-doped Si: PH₂(tBu), with no inhibitor, on Cl-terminated Si and on SiO₂", "precursor": "PH₂(tBu) [(tert-butyl)phosphine]", "series": ["Selective deposition: PH₂(tBu) [(tert-butyl)phosphine], with no inhibitor, on two surfaces. The first is each member in turn, and the second is amorphous SiO₂ with 4.1 OH per nm²", "Selective deposition: each precursor, with no inhibitor, on two surfaces. The first is Si(100)-(2×1), with one Cl on each dimer atom, and the second is amorphous SiO₂ with 4.1 OH per nm²"], "method": "Plane-wave PAW DFT, on periodic slabs. Learned potentials quenched any glass and proposed the poses and paths, and r²SCAN+rVV10 refined the lowest, so it gives the structures, bond lengths and charges. The other functionals' energies are single points on those structures, with hybrids only where the slab has a gap. A lower pose or path may exist, and only a few sorts of first reaction were searched.", "known_errors": "Such calculations failed our test of whether they predict a measured selectivity. A kinetic rule, which we fixed beforehand, turned their energies into a call of growth on one surface, on the other, or with no selectivity. It was right for 22 of 50 published cases (44%), where always saying “no selectivity” is right for 25. Of the 25 selective cases it got 6 and had 3 backwards, and it called 9 of the other 25 selective. Where all the functionals agreed it was right for 19 of 38. On 24 further cases it got 11, as does that same guess. This tests the slabs, the energies and that rule together, and says nothing of any one energy's accuracy. The simpler comparisons of rates that are given here weren't tested themselves, and neither they nor the methods' agreement should be read as a forecast of whether or where a film grows. Each surface is one small, ideal patch, which is taken to stay as it is. A rate is that of the most reactive site that was found, however scarce, so a face with few such sites can seem as reactive as one with many. Steps, grain boundaries, dirt, later reactions, the precursor's decomposition in the gas and the growth of nuclei are left out, so a ratio of first steps' rates isn't a film's selectivity. This method's transition states missed our check against measurements: r²SCAN+rVV10 put 18 of 19, mostly of small molecules on silicon and metals, lower against the gas than experiments do, and was off by 0.38 eV on average (76% of their mean size, or 3.7 decades in a rate at 250 °C), and rev-vdW-DF2 by 0.30 eV (59%). A second check judged r²SCAN+rVV10's mean errors by pass marks that we fixed beforehand. Its measurements are mostly of small molecules, and its desorptions mostly of weakly bound ones, near 200 K. The 55 free-energy barriers to desorption from metals were 22% off, mostly too high, which passes, but is no better than guessing one value for all (rev-vdW-DF2 was 30% off, mostly too low, and misses). Without Au and Ag r²SCAN+rVV10's error is 32%, which would miss. The 31 on bare oxides and graphite were 18% off, which passes (rev-vdW-DF2 was 29% off, and misses). The 20 prefactors of desorption were 1.5 decades off, mostly too high, which only just passes, but is no better than guessing one value for all. The 16 free-energy barriers to a first reaction on metals were 26% off, mostly too low, which misses (rev-vdW-DF2 was 26% off, mostly too low, and misses). The 14 free-energy barriers to a layer's decomposition on metals were 51% off, mostly too high, which misses, and is no better than guessing one value for all (rev-vdW-DF2 was 50% off, and misses). The worst was four times too high, in a perfect layer that left its fragments no free site, and 3 more layers gave no value. The 10 chances that a precursor reacts at a collision were 4.2 decades off, too high in 8, which misses, and is no better than guessing one value for all (rev-vdW-DF2 was 4.0 decades off, too high in 8, and misses). About half of those references are our estimates from the dose that saturates a face, whereas the calculation is for its best site. The 12 chances that H₂ or CH₄ reacts at a collision with a metal were 1.6 decades off, too high in 12, which passes (rev-vdW-DF2 was 1.0 decades off, too high in 10, and passes). The 43 full layers' densities were 27% off, which misses. On metals the outcome was right for 42 of 43 molecules that react on heating, and 18 of 27 that leave whole, which misses. Another 5 of its slowest cases hadn't ended. No rate was checked for a precursor of Mo, Ru or Hf, on a native oxide, or for any precursor on a layer. The SiO₂ slab isn't in its lowest form. The values here count from the slab as it was prepared, unless they say otherwise.", "definitions": "Energies are electronic ones, in eV, with no zero-point term. A binding energy, a top and a reaction energy count from the surface and the molecule apart, and are negative where they lie lower. A reaction's top is its highest saddle, or what stands in for one, and its products may lie higher still. Its barrier is that top above the whole molecule's bound state, as it's given. No barrier was searched between that state and the gas or a path's start, so the desorption barrier is taken as the binding's size. A reaction's values are those of the site where its path was followed, and its product may lie lower at another. A table of the fastest reaction's rates takes each method's own fastest at each temperature. A star marks what is bound to the surface, and ·H a molecule or ligand that has taken up a hydrogen.", "rates": {"about": "Rates are by transition-state theory, from each named method's energies on r²SCAN+rVV10's structures, with a value for each temperature. The spread is the range of the methods' logarithms. rev-vdW-DF2 and optB88-vdW are close kin, so their agreement shows little. Gases are ideal, with their translation, rigid rotation, symmetry number and spin. Calculated vibrations are r²SCAN+rVV10's harmonic ones, of the whole molecule and of the surface's light atoms that it engages. A small imaginary one counts as real, and any under 50 cm⁻¹ is raised to that. Estimated vibrations come from a rule of ours, which turns a gas's rigid motions into soft vibrations and is fitted to calculated ones, so their prefactors are only typical ones. On 919 calculated states, most of them outside that fit, it misses the free energy's thermal part by 12% on average (about 13-fold in a rate at 280 °C), and by far more with bulky ligands, so it's shifted to match a like calculated state where there is one. Every site is taken to cover 0.2 nm², to match the calculated one, to ignore its neighbours and to trap each molecule that strikes it while it's empty. Desorption follows from that by detailed balance. “At once” marks a constant over kT/h, about 10¹³ s⁻¹, where this theory fails and no spread is given. A reaction's rate is how fast an unreacted site is converted for good, if that were its only reaction. A product can fall back until its by-product leaves, or until a further step uses it up, which is assumed to take a second. Only the time that a site spends unreacted is counted, so a rate can exceed that step's. The rate includes the wait for a molecule, so it can't exceed the collisions, and methods that all reach that limit may still differ on the barrier. Tunnelling, other conformers and a weakly bound molecule's free gliding are left out, so the spread isn't the whole error. These are single steps on an ideal face, and not rates of growth.", "celsius": [400, 500, 600], "pressures_Pa": {"precursor": 10}}, "surfaces": {"Cl-terminated Si": {"is": "Si(100)-(2×1), with one Cl on each dimer atom", "slab's_band_edges_from_the_vacuum_eV": {"r²SCAN+rVV10": {"highest_filled": -6.22, "lowest_empty": -4.71}, "HSE06-D3(BJ)": {"highest_filled": -6.55, "lowest_empty": -4.6}}}, "SiO₂": {"is": "amorphous SiO₂ with 4.1 OH per nm²", "note": "This is one patch of 1.5 nm² of one glass, whose sites differ from each other and from other patches'. It has strained small rings, and hollows about 5 Å deep.", "slab's_band_edges_from_the_vacuum_eV": {"r²SCAN+rVV10": {"highest_filled": -8.15, "lowest_empty": -1.93}, "HSE06-D3(BJ)": {"highest_filled": -9.09, "lowest_empty": -1.75}}}}, "precursor_on_the_clean_surfaces": {"Cl-terminated Si": {"cell": "1.18 nm², 80 atoms before the gas, 2×2 k-points and 510 eV", "whole_molecule": {"held_by": "no bond or hydrogen bond, going by distances", "shortest_distances_Å": {"its P to the face's Cl": 3.7}, "binding_energy_eV": {"r²SCAN+rVV10": -0.29, "rev-vdW-DF2": -0.27, "optB88-vdW": -0.39, "HSE06-D3(BJ)": -0.32, "ωB97M-V": -0.33, "spread": "0.12 eV (41%)"}, "vibrations": "calculated", "desorption": {"log10_rate_constant_per_second": {"r²SCAN+rVV10": ["at once", "at once", "at once"], "rev-vdW-DF2": ["at once", "at once", "at once"], "optB88-vdW": ["at once", "at once", "at once"], "HSE06-D3(BJ)": ["at once", "at once", "at once"], "ωB97M-V": ["at once", "at once", "at once"]}}}, "fastest_reaction_by_r²SCAN+rVV10_at_500_C": {"equation": "Cl* + PH₂(tBu) → PH(tBu)* + HCl", "doubts": ["Some of these results are doubtful; see the notes after them."], "sort": "condensation of its P–H with the face's Cl", "lengths_at_its_top_Å": {"Cl–Si, parting": 4.56, "H–P, parting": 1.89, "H–Cl, forming": 1.38, "P–Si, forming": 2.26}, "barrier_eV": {"r²SCAN+rVV10": 1.08, "rev-vdW-DF2": 1.08, "optB88-vdW": 1.12, "HSE06-D3(BJ)": 0.99, "ωB97M-V": 1.23, "spread": "0.24 eV (22%)"}, "top_eV": {"r²SCAN+rVV10": 0.79, "rev-vdW-DF2": 0.81, "optB88-vdW": 0.73, "HSE06-D3(BJ)": 0.67, "ωB97M-V": 0.9, "spread": "0.23 eV (29%)"}, "reaction_energy_with_the_by_product_in_the_gas_eV": {"r²SCAN+rVV10": 0.52, "rev-vdW-DF2": 0.48, "optB88-vdW": 0.41, "HSE06-D3(BJ)": 0.38, "ωB97M-V": 0.47, "spread": "0.14 eV (27%)"}, "desorption_barrier_of_the_by_product_eV": {"r²SCAN+rVV10": 0.25, "rev-vdW-DF2": 0.21, "optB88-vdW": 0.26, "HSE06-D3(BJ)": 0.24, "ωB97M-V": 0.2, "spread": "0.06 eV (24%)"}, "vibrations": "calculated", "notes_on_the_results": {"doubts": ["One of its bonds parts where no saddle was located, so its saddle is that of another stage.", "Its saddle is very loose, or another motion's."]}}, "other_reactions": [{"equation": "PH₂(tBu) → PH(tBu)* + H*, opening one of the face's Si–Si bonds", "r²SCAN+rVV10": {"top_eV": 1.11, "reaction_energy_eV": 0.38}, "notes_on_the_results": {"doubts": ["At 500 °C its product mostly falls back."]}}]}, "SiO₂": {"cell": "1.45 nm², 101 atoms before the gas, 1×1 k-points and 540 eV", "whole_molecule": {"held_by": "1 hydrogen bond between its P and the face's H", "shortest_distances_Å": {"its P to the face's H": 2.24}, "bader_charge_of_the_bound_molecule_e": 0.1, "binding_energy_eV": {"r²SCAN+rVV10": -0.85, "rev-vdW-DF2": -0.81, "optB88-vdW": -1.03, "HSE06-D3(BJ)": -0.98, "ωB97M-V": -0.84, "spread": "0.22 eV (26%)"}, "vibrations": "calculated", "desorption": {"log10_rate_constant_per_second": {"r²SCAN+rVV10": [11.2, 11.9, 12.4], "rev-vdW-DF2": [11.5, 12.1, 12.6], "optB88-vdW": [9.8, 10.7, 11.3], "HSE06-D3(BJ)": [10.2, 11.0, 11.6], "ωB97M-V": [11.3, 11.9, 12.4], "spread": [1.7, 1.4, 1.3]}}}, "fastest_reaction_by_r²SCAN+rVV10_at_500_C": {"equation": "O–H* + PH₂(tBu) → O–PH(tBu)* + H₂", "sort": "exchange of its H with the face's O–H", "lengths_at_its_top_Å": {"O–H, parting": 1.17, "P–H, parting": 1.74, "H–H, forming": 1.06, "P–O, forming": 2.0}, "barrier_eV": {"r²SCAN+rVV10": 2.81, "rev-vdW-DF2": 2.65, "optB88-vdW": 2.74, "HSE06-D3(BJ)": 2.92, "ωB97M-V": 3.02, "spread": "0.37 eV (13%)"}, "top_eV": {"r²SCAN+rVV10": 1.96, "rev-vdW-DF2": 1.84, "optB88-vdW": 1.7, "HSE06-D3(BJ)": 1.94, "ωB97M-V": 2.18, "spread": "0.48 eV (24%)"}, "reaction_energy_with_the_by_product_in_the_gas_eV": {"r²SCAN+rVV10": -0.39, "rev-vdW-DF2": -0.42, "optB88-vdW": -0.6, "HSE06-D3(BJ)": -0.42, "ωB97M-V": -0.38, "spread": "0.22 eV (56%)"}, "desorption_barrier_of_the_by_product_eV": {"r²SCAN+rVV10": 0.07, "rev-vdW-DF2": 0.05, "optB88-vdW": 0.08, "HSE06-D3(BJ)": 0.07, "ωB97M-V": 0.07, "spread": "0.03 eV"}, "vibrations": "calculated and estimated"}, "other_reactions": [{"equation": "O–H* + PH₂(tBu) → O–PH₂* + isobutane", "r²SCAN+rVV10": {"reaction_energy_with_the_by_product_in_the_gas_eV": -0.38}, "notes_on_the_results": {"doubts": ["No path was found."]}}, {"equation": "PH₂(tBu) → C₄H₁₀P* + H*, by P–H scission, with the H going to the face's O, opening one of the face's Si–O bonds", "doubts": ["Some of these results are doubtful; see the notes after them."], "r²SCAN+rVV10": {"top_eV": 1.64, "reaction_energy_eV": 0.43}, "notes_on_the_results": {"doubts": ["At 500 °C its product mostly falls back.", "Another proposed path, which might be lower, came to nothing in DFT.", "A path with a saddle 0.29 eV lower was passed over, for its poorer product or its other stages."]}}]}}, "comparison": {"about": "These are calculated steps on ideal slabs, and no forecast of whether or where a film grows, even where the methods agree. A rule that we built on such steps called 22 of 50 published cases of selective deposition rightly (44%), where always saying “no selectivity” gets 25. What follows comes from the same states as the rates above. The precursor's uptake is how often an empty site gains it for at least a second. Where the bound molecule stays that long, every collision is assumed to count, less any that a calculated saddle before that state turns back. Otherwise it's the collisions times the chance of its likeliest reaction that leaves its central atom there. It has a range where a product can fall back or carry that atom off, or where the whole molecule, if it ignored its neighbours, would fill most sites but leaves within a second, as the further step that uses that state up takes a second or no time. Where r²SCAN+rVV10 has a by-product leave within that second, its calculated exit is the further step, and gives no range.", "log10_of_the_precursor's_uptake_on_Cl-terminated Si_over_that_on_SiO₂": {"r²SCAN+rVV10": ["6.6 to 8.6", "5.8 to 7.4", "5.1 to 6.6"], "rev-vdW-DF2": ["5.8 to 7.5", "5.1 to 6.5", "4.5 to 5.8"], "optB88-vdW": ["5.9 to 7.2", "5.1 to 6.2", 5.5], "HSE06-D3(BJ)": ["6.9 to 9.3", "6.0 to 8.1", "5.3 to 7.1"], "ωB97M-V": ["7.4 to 9.4", "6.4 to 8.1", "5.7 to 7.2"], "spread": [2.2, 1.9, 1.7]}, "at_500_C": "By r²SCAN+rVV10, on Cl-terminated Si the precursor is taken up by reacting (Cl* + PH₂(tBu) → PH(tBu)* + HCl), at about 10^-7 s⁻¹. On Cl-terminated Si part of that reaction's way has no calculated top, so the rate may be too high. On Cl-terminated Si that reaction may have an easier way than the one that is given, so the rate may be too low. On SiO₂ the precursor is taken up by reacting (O–H* + PH₂(tBu) → O–PH(tBu)* + H₂), at under 10^-10 s⁻¹. On SiO₂ a reaction whose path wasn't found could be faster. Its calculated uptake is at least tenfold faster on Cl-terminated Si by all 5 methods. It's under 10^-4 s⁻¹ on both by all 5 methods."}, "run_times": {"about": "Measured hours of all the calculations that this pair draws on, most of which other records share. A card is a GPU.", "programs": ["dft", "dft", "PET-MAD-S 1.6.0", "simple-dftd3 1.7"], "r²SCAN+rVV10": {"core_hours": 145.1}, "rev-vdW-DF2": {"core_hours": 4.56}, "optB88-vdW": {"core_hours": 6.98}, "HSE06-D3(BJ)": {"core_hours": 37.38, "card_hours": 0.01}, "ωB97M-V": {"core_hours": 108.67, "card_hours": 0.02}, "searches, and other runs": {"core_hours": 227.02, "card_hours": 0.26}}}